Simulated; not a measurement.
{"formula": "CeAg2TeO6", "space_group": "R-3", "property": "effective masses", "method": {"name": "r²SCAN without spin–orbit coupling or phonons, as the bare bands' conductivity masses, averaged over each edge's carriers at 300 K", "program": "The DFT code and BoltzTraP2 26.3.1"}, "notes": ["A carrier's mass is the harmonic mean over directions.", "The distance to the next band is the least at one k-point, among the states within 0.1 eV of the edge.", "A density-of-states mass gives the effective density of states at 300 K, and can lie under the conductivity mass where a band isn't parabolic.", "Spin–orbit coupling on its heavy atoms can change the masses markedly.", "Values are capped at 50 mₑ. A heavier mass is only rough, and the interpolation's noise can make it far too light.", "Coordinates of k are in the reciprocal axes of the conventional cell.", "The remaining notes are on the crystal's structure and ground state.", "r²SCAN puts Cu's and Ag's filled d levels too high, so such a compound's gap is typically 0.8 to 1.5 eV too narrow, and can close.", "With spin–orbit coupling a gap in r²SCAN is usually too narrow, so it needn't be nearer the real one than the gap without."], "caution": "Some of these results are doubtful; see the notes after them.", "values": {"electron_mass_mₑ": "over 50", "electron_masses_by_direction_mₑ": {"in the ab plane": "over 50", "along c": "over 50"}, "electron_density_of_states_mass_mₑ": 28, "effective_density_of_conduction_states_at_300_K_per_cm3": 3.7e+21, "conduction_bottom_at": "Γ", "distance_to_the_next_conduction_band_eV": 0.07, "hole_mass_mₑ": 3.5, "hole_masses_by_direction_mₑ": {"in the ab plane": 3.1, "along c": 4.7}, "hole_density_of_states_mass_mₑ": 9.5, "effective_density_of_valence_states_at_300_K_per_cm3": 7.3e+20, "valence_top_at": "zone-boundary point k = (0.5, 0, 0.5)", "distance_to_the_next_valence_band_eV": 0.0}, "structure": {"cell": {"a": 5.677, "c": 14.349}, "sites": [["Ag", "6c", 0, 0, 0.2492], ["Ce", "3a", 0, 0, 0], ["Te", "3b", 0, 0, 0.5], ["O", "18f", 0.0297, 0.4235, 0.2441]], "relaxed_in": "r²SCAN", "starting_structure": "a calculated one from the Alexandria database"}, "ground_state": {"method": "r²SCAN", "program": "dft", "energy_above_hull_meV_per_atom": 2, "magnetic_order": "none"}, "notes_on_the_results": {"notes": ["Electrons, whose edge lies at Γ: 75 mₑ in the ab plane and 170 along c, with a harmonic mean of 93. Their density-of-states mass, with all bands and valleys, is 27.7 mₑ. At the edge's own wavevector, the next band lies 0.21 eV higher. Among the states within 0.1 eV of the edge, that vertical distance falls to about 0.07 eV.", "HSE06 puts the conduction bottom at zone-boundary point k = (0, 0, 1.5), so the electrons' masses may differ from these.", "With spin–orbit coupling the valence top is at Γ, so the holes' masses may differ from these.", "The gap of these bands, 1.34 eV, is well under HSE06's with spin–orbit coupling, 2.57, so their edges may be other states than the real ones, or have other shapes.", "The conduction band may be cerium's 4f, which r²SCAN misplaces."], "on_the_method": {"known_error": "We have no test on bands as narrow as its electrons' and holes', whose masses depend strongly on the functional, and whose real carriers often hop as small polarons."}}, "run_times": {"this_property": ["r²SCAN single point with band energies (10 atoms, 4×4×4 k-mesh, bands at 74 k-points): 15 s on 4 vCPUs (Intel Xeon).", "r²SCAN single point with band energies, 4 runs (10 atoms, 4×4×4 k-mesh): from 7 s (bands at 261 k-points) to 22 s (bands at 320 k-points) on 16 vCPUs (Intel Xeon), summing to 63 s.", "BoltzTraP2, band interpolation and Boltzmann transport (10 atoms, 11 bands, 587 irreducible k-points): 12 s on 4 vCPUs (AMD EPYC).", "Together these used 19 vCPU-minutes."]}}